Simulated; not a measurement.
{"formula": "La8GeAs3Se4", "space_group": "R-3m", "property": "relaxed structure and formation energy", "method": {"name": "r²SCAN+rVV10", "program": "dft"}, "notes": ["A learned potential took the relaxation's first steps, and DFT finished it. No distortion of lower symmetry was looked for, except any that an order of spins or orbitals brings, so the crystal may be unstable against one.", "The hull is built from a list of measured and predicted phases of these elements, in the same method. Most of those were relaxed by a learned potential and then loosely by DFT, which in a few left the potential's cell as it was.", "The states at the Fermi level are averaged over about 0.1 eV.", "A label such as La1 counts that element's sites, in the structure's order.", "Our list of phases has no other structure of this formula, so none was compared."], "values": {"formation_energy_eV_per_atom": -2.013, "energy_above_hull_meV_per_atom": 1, "cohesive_energy_eV_per_atom": 5.63, "band_gap_eV": 0.0, "states_at_fermi_level_per_eV_per_atom": 0.36, "unenhanced_sommerfeld_coefficient_mJ_per_K2_per_mol_of_atoms": 0.84, "density_g_per_cm3": 6.17, "volume_Å3_per_atom": 29.01, "magnetic_order": "none", "dimensions_of_bonding": 3, "is_polar": false, "nearest_neighbours_Å": {"La–Ge": 3.03, "La–As": 3.04, "La–Se": 3.1}, "neighbours": {"La1": "3 As at 3.04 Å and 3 Se at 3.11 Å [LaAs₃Se₃ octahedron]", "La2": "1 Ge at 3.03 Å, 2 As at 3.04 Å and 3 Se (2 at 3.10 and 1 at 3.12 Å)", "Ge": "6 La at 3.03 Å [octahedron]", "As": "6 La at 3.04 Å", "Se1": "6 La at 3.12 Å", "Se2": "6 La (4 at 3.10 and 2 at 3.11 Å)"}, "lowest_mixture_of_other_formulas": [{"formula": "La3As2Se", "space_group": "Immm", "share_of_atoms": 0.562, "formation_energy_eV_per_atom": -2.037, "structure_is_from": "Alexandria"}, {"formula": "La10Ge3Se7", "space_group": "C2/m", "share_of_atoms": 0.312, "formation_energy_eV_per_atom": -1.968, "structure_is_by_analogy": true}, {"formula": "La4GeSe3", "space_group": "I4/mmm", "share_of_atoms": 0.125, "formation_energy_eV_per_atom": -2.027, "structure_is_from": "Alexandria"}], "energy_above_that_mixture_meV_per_atom": 1}, "structure": {"cell": {"a": 8.691, "c": 21.285}, "sites": [["La", "6c", 0, 0, 0.253], ["La", "18h", 0.1658, 0.8342, 0.0803], ["Ge", "3a", 0, 0, 0], ["As", "9e", 0.5, 0, 0], ["Se", "3b", 0, 0, 0.5], ["Se", "9d", 0.5, 0, 0.5]], "relaxed_in": "r²SCAN+rVV10", "before_relaxation": {"source": "a calculated one from the Alexandria database", "space_group": "R-3m", "cell": {"a": 8.724, "c": 21.36}, "sites": [["La", "6c", 0, 0, 0.253], ["La", "18h", 0.1659, 0.8341, 0.0804], ["Ge", "3a", 0, 0, 0], ["As", "9e", 0.5, 0, 0], ["Se", "3b", 0, 0, 0.5], ["Se", "9d", 0.5, 0, 0.5]]}}, "notes_on_the_results": {"notes": ["Through its 3 As and 3 Se, La1 shares edges with 12 La, and corners with 6 La (La–As/Se–La 180°). Through its 2 As and 3 Se, La2 shares edges with 8 La, and corners with 9 La (La–As/Se–La 88 to 180°). That count leaves out Ge.", "The formation energy is relative to double hcp La, diamond Ge, grey As and trigonal Se.", "No lower state came from starting with parallel spins."], "on_the_method": {"known_error": "On compounds with a large volume per atom in our tests, it missed measured formation enthalpies by 0.06 eV per atom and volumes by 1.7% on average. Its competing phases and elements may have used any of our builds. Put on one zero, their energies agreed within 0.13 meV per atom in nine of ten, but about one magnetic run in fifty ended in another state."}}, "run_times": {"relaxation_and_ground_state": ["The learned potential PET-MAD, first guess at the structure, which DFT may not use (16 atoms): 9 s on 4 vCPUs (Intel Xeon).", "r²SCAN+rVV10 single point, 2 runs (16 atoms): 14 s (4×4×4 k-mesh, light settings) and 22 s (3×3×3 k-mesh, spin-polarised) on 4 vCPUs (AMD EPYC).", "r²SCAN+rVV10 single point, 3 runs (16 atoms): from 11 s (4×4×4 k-mesh, spin-polarised, light settings) to 27 s (8×8×8 k-mesh) on 16 vCPUs (AMD EPYC), summing to 51 s.", "r²SCAN+rVV10 relaxation (16 atoms, 108 k-points, 5 steps): 22 s on 16 vCPUs (AMD EPYC).", "r²SCAN+rVV10 single point with band energies (16 atoms, 5×5×5 k-mesh, bands at 65 k-points): 25 s on 16 vCPUs (AMD EPYC).", "Together these used 29 vCPU-minutes."]}}